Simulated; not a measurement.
{"formula": "C17H18O4S", "space_group": "P2_1", "property": "effective masses", "method": {"name": "r²SCAN+rVV10 without spin–orbit coupling or phonons, as the bare bands' conductivity masses, averaged over each edge's carriers at 300 K", "program": "The DFT code and BoltzTraP2 26.3.1"}, "notes": ["A carrier's mass is the harmonic mean over directions.", "The distance to the next band is the least at one k-point, among the states within 0.1 eV of the edge.", "A density-of-states mass gives the effective density of states at 300 K, and can lie under the conductivity mass where a band isn't parabolic.", "Values are capped at 50 mₑ. A heavier mass is only rough, and the interpolation's noise can make it far too light.", "Coordinates of k are in the reciprocal axes of the conventional cell.", "The remaining notes are on the crystal's structure and ground state.", "In a crystal of molecules, the gap in r²SCAN+rVV10 was typically 35 to 45% narrower than by G₀W₀ in our tests."], "values": {"electron_mass_mₑ": 8.8, "electron_masses_by_direction_mₑ": {"along a": 4.5, "along b": 8.5, "normal to the ab plane": "over 50"}, "electron_density_of_states_mass_mₑ": 11, "effective_density_of_conduction_states_at_300_K_per_cm3": 8.9e+20, "conduction_bottom_at": "zone-boundary point k = (0.5, 0, 0)", "distance_to_the_next_conduction_band_eV": 0.0, "hole_mass_mₑ": 16, "hole_masses_by_direction_mₑ": {"along a": 11, "along b": 11, "normal to the ab plane": "over 50"}, "hole_density_of_states_mass_mₑ": 13, "effective_density_of_valence_states_at_300_K_per_cm3": 1.1e+21, "valence_top_at": "near k = (0.17, 0, 0.17)", "distance_to_the_next_valence_band_eV": 0.0}, "structure": {"cell": {"a": 5.669, "b": 8.191, "c": 15.794, "beta": 92.43}, "sites": [["C", "2a", 0.0257, 0.0173, 0.4155], ["C", "2a", 0.0364, 0.2339, 0.9845], ["C", "2a", 0.057, 0.5, 0.6771], ["C", "2a", 0.1223, 0.3238, 0.6912], ["C", "2a", 0.1124, 0.4695, 0.438], ["C", "2a", 0.1369, 0.4358, 0.5248], ["C", "2a", 0.1294, 0.2407, 0.0671], ["C", "2a", 0.1601, 0.1489, 0.9243], ["C", "2a", 0.2746, 0.413, 0.3817], ["C", "2a", 0.3189, 0.3318, 0.5533], ["C", "2a", 0.3425, 0.2766, 0.6447], ["C", "2a", 0.3437, 0.165, 0.0901], ["C", "2a", 0.3728, 0.0704, 0.9454], ["C", "2a", 0.4647, 0.3182, 0.4115], ["C", "2a", 0.4625, 0.0787, 0.0283], ["C", "2a", 0.4463, 0.1769, 0.1786], ["C", "2a", 0.4823, 0.2753, 0.4964], ["H", "2a", 0.0352, 0.0443, 0.5843], ["H", "2a", 0.0267, 0.7467, 0.3296], ["H", "2a", 0.0402, 0.1463, 0.4324], ["H", "2a", 0.0837, 0.0354, 0.2817], ["H", "2a", 0.0346, 0.3056, 0.115], ["H", "2a", 0.1297, 0.7928, 0.0332], ["H", "2a", 0.2039, 0.967, 0.4237], ["H", "2a", 0.2115, 0.5762, 0.692], ["H", "2a", 0.2532, 0.444, 0.3151], ["H", "2a", 0.3615, 0.1432, 0.6459], ["H", "2a", 0.3349, 0.2505, 0.2183], ["H", "2a", 0.3784, 0.7328, 0.8205], ["H", "2a", 0.3722, 0.5178, 0.9545], ["H", "2a", 0.376, 0.6963, 0.4803], ["H", "2a", 0.4056, 0.7827, 0.2667], ["H", "2a", 0.4664, 0.0057, 0.8974], ["H", "2a", 0.4046, 0.7758, 0.6316], ["H", "2a", 0.467, 0.0564, 0.2077], ["O", "2a", 0.1321, -0.0039, 0.7783], ["O", "2a", 0.171, 0.2958, 0.7828], ["O", "2a", 0.2049, 0.6657, 0.1822], ["O", "2a", 0.4514, 0.8477, 0.3161], ["S", "2a", 0.0475, 0.1398, 0.8198]], "relaxed_in": "r²SCAN+rVV10", "starting_structure": "a measured one from the Crystallography Open Database"}, "ground_state": {"method": "r²SCAN+rVV10", "program": "dft", "energy_above_hull_meV_per_atom": 180, "magnetic_order": "none"}, "notes_on_the_results": {"notes": ["Electrons, whose edge lies at the zone-boundary point k = (0.5, 0, 0): 4.50 mₑ along a, 8.48 along b and 1800 normal to the ab plane, with a harmonic mean of 8.81. Their density-of-states mass, with all bands and valleys, is 10.8 mₑ. At the edge's own wavevector, the next band lies 0.02 eV higher. Among the states within 0.1 eV of the edge, that vertical distance falls to zero.", "Holes, whose edge lies at a point near k = (0.17, 0, 0.17): 10.6 mₑ along a, 10.9 along b and over 2300 normal to the ab plane, with a harmonic mean of 16.0. Their density-of-states mass, with all bands and valleys, is 12.6 mₑ. At the edge's own wavevector, the next band lies 0.21 eV lower. Among the states within 0.1 eV of the edge, that vertical distance falls to zero.", "The remaining notes are on the crystal's structure and ground state.", "Its volume ends 7% smaller than in the measured structure from which it began. The calculation leaves out thermal and zero-point expansion."], "on_the_method": {"known_error": "We have no test on crystals of molecules or on bands as narrow as its electrons' and holes', whose masses depend strongly on the functional, and whose real carriers often hop as small polarons."}}, "run_times": {"this_property": ["r²SCAN+rVV10 single point with band energies, 6 runs (80 atoms, 12 k-points): from 25 s (bands at 2 k-points) to 5.5 min (bands at 320 k-points) on 16 vCPUs (Intel Xeon), summing to 17 min.", "BoltzTraP2, band interpolation and Boltzmann transport (80 atoms, 6 bands, 364 irreducible k-points): 3 s on 4 vCPUs (AMD EPYC).", "Together these used 4.6 vCPU-hours."]}}